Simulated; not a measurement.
{"formula": "Ag3GaS3", "space_group": "P2_1/c", "property": "effective masses", "method": {"name": "r²SCAN without spin–orbit coupling or phonons, as the bare bands' conductivity masses, averaged over each edge's carriers at 300 K", "program": "The DFT code and BoltzTraP2 26.3.1"}, "notes": ["A carrier's mass is the harmonic mean over directions.", "The distance to the next band is the least at one k-point, among the states within 0.1 eV of the edge.", "Coordinates of k are in the reciprocal axes of the conventional cell.", "The remaining notes are on the crystal's structure and ground state.", "r²SCAN puts Cu's and Ag's filled d levels too high, so such a compound's gap is typically 0.6 to 1.1 eV too narrow, and can close."], "caution": "Some of these results are doubtful; see the notes after them.", "structure": {"cell": {"a": 6.451, "b": 6.618, "c": 13.505, "beta": 92.27}, "sites": [["Ag", "4e", 0.0391, 0.1109, 0.1936], ["Ag", "4e", 0.3164, 0.06, 0.917], ["Ag", "4e", 0.3461, 0.6831, 0.7988], ["Ga", "4e", 0.1509, 0.5973, 0.0789], ["S", "4e", 0.2099, 0.0579, 0.4296], ["S", "4e", 0.267, 0.0665, 0.72], ["S", "4e", 0.27, 0.5864, 0.5859]], "relaxed_in": "r²SCAN", "starting_structure": "a calculated one from the Alexandria database"}, "values": {"electron_mass_mₑ": 0.19, "electron_masses_by_direction_mₑ": {"at 13° from c": 0.17, "along b": 0.18, "at 13° from the normal to the bc plane": 0.25}, "electron_density_of_states_mass_mₑ": 0.19, "effective_density_of_conduction_states_at_300_K_per_cm3": 2e+18, "conduction_bottom_at": "Γ", "distance_to_the_next_conduction_band_eV": 1.08, "hole_mass_mₑ": 0.78, "hole_masses_by_direction_mₑ": {"at 24° from a": 0.41, "along b": 1.2, "along [101]": 1.8}, "hole_density_of_states_mass_mₑ": 0.9, "effective_density_of_valence_states_at_300_K_per_cm3": 2.1e+19, "valence_top_at": "zone-boundary point k = (0.5, 0, 0)", "distance_to_the_next_valence_band_eV": 0.2}, "ground_state": {"method": "r²SCAN", "program": "dft", "energy_above_hull_meV_per_atom": 39, "magnetic_order": "none"}, "notes_on_the_results": {"notes": ["The gap of these bands, 0.69 eV, is well under HSE06's with spin–orbit coupling, 1.31, so a light band's mass is probably too light."], "on_the_method": {"known_error": "These bands' gap is far from HSE06's, which our tests don't cover, and a light band's mass can then be off by a factor of two or more."}}, "run_times": {"this_property": ["r²SCAN single point with band energies, 6 runs (28 atoms, 40 k-points): from 17 s (bands at 33 k-points) to 84 s (bands at 253 k-points) on 16 vCPUs (AMD EPYC), summing to 6.6 min.", "BoltzTraP2, band interpolation and Boltzmann transport (28 atoms, 5 bands, 720 irreducible k-points): 13 s on 4 vCPUs (Intel Xeon).", "Together these used 1.8 vCPU-hours."]}}